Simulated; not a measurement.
{"formula": "In2Te2S", "space_group": "C2/m", "property": "dielectric response", "method": {"name": "r²SCAN perturbation theory for the field, and r²SCAN+rVV10 finite displacements for the vibrations, at 0 K", "program": "dft", "known_error": "In our tests against measurements, in r²SCAN, electronic permittivities of main-group and closed-shell compounds were typically 4% too high (65 crystals)."}, "notes": ["In our tests on crystals that have gaps under 1.5 eV and no Pb or Bi, the electronic permittivity was up to 40% off.", "The indices and the reflectance, at normal incidence, hold well below the gap and above the vibrations, and the polarisability is by Clausius and Mossotti's relation. A single permittivity is a mean over directions, and the single index and the reflectance follow from the mean electronic permittivity. The principal indices are listed lowest first, and the birefringence is their spread.", "Tensors have x along a and y in the plane of a and b, and a Born tensor is that of the atom at its site's listed position, with a row for each direction of the field. An element's sites are numbered in the structure's order.", "The listed frequencies are harmonic, at Γ and transverse, with each degenerate set given once, and a negative one is imaginary. Stability away from Γ wasn't calculated.", "The values leave out spin–orbit coupling.", "The remaining notes are on the crystal's structure and ground state.", "The gap in r²SCAN+rVV10 is typically 20 to 30% too narrow, by our tests.", "With spin–orbit coupling a gap in r²SCAN+rVV10 is usually too narrow, so it needn't be nearer the real one than the gap without."], "structure": {"cell": {"a": 15.414, "b": 4.317, "c": 11.884, "beta": 118.47}, "sites": [["In", "4i", 0.1514, 0, 0.0056], ["In", "4i", 0.2192, 0, 0.3619], ["Te", "4i", 0.1454, 0, 0.5438], ["Te", "4i", 0.3676, 0, 0.1578], ["S", "4i", 0.0816, 0, 0.1502]], "relaxed_in": "r²SCAN+rVV10", "starting_structure": "a calculated one from the Alexandria database"}, "values": {"static_permittivity": null, "electronic_permittivity": 6.62, "ionic_permittivity": null, "refractive_index": 2.57, "principal_refractive_indices": [2.413, 2.599, 2.698], "birefringence": 0.285, "reflectance_below_the_gap": 0.194, "electronic_polarisability_Å3_per_formula_unit": 27.0, "static_permittivity_tensor": null, "electronic_permittivity_tensor": [[6.0, 0, -0.36], [0, 7.28, 0], [-0.36, 0, 6.58]], "born_charges_e": [{"site": "In1", "mean": 2.8, "tensor": [[3.3, 0, -0.01], [0, 3.01, 0], [-0.34, 0, 2.09]]}, {"site": "In2", "mean": 2.57, "tensor": [[1.31, 0, -0.36], [0, 2.94, 0], [-0.13, 0, 3.45]]}, {"site": "Te1", "mean": -1.63, "tensor": [[-0.88, 0, 0.31], [0, -2.44, 0], [0.44, 0, -1.55]]}, {"site": "Te2", "mean": -1.65, "tensor": [[-1.4, 0, -0.17], [0, -2.45, 0], [0.02, 0, -1.1]]}, {"site": "S", "mean": -2.09, "tensor": [[-2.33, 0, 0.23], [0, -1.06, 0], [0.01, 0, -2.89]]}], "infrared_active_frequencies_cm-1": [12, 18, 22, 59, 113, 128, 136, 143, 169, 180, 309, 343], "permittivity_that_each_adds": null, "other_optical_frequencies_cm-1": [-31, 37, 38, 50, 52, 82, 102, 117, 127, 139, 146, 153, 163, 314, 376], "highest_polar_longitudinal_frequency_cm-1": 365}, "ground_state": {"method": "r²SCAN+rVV10", "program": "dft", "energy_above_hull_meV_per_atom": 65, "magnetic_order": "none"}, "notes_on_the_results": {"notes": ["Light that passes straight through the layers has indices of 2.599 and 2.698, which differ by 0.099.", "The static permittivity is too unsure to count as a result. A vibration at Γ is imaginary, at 31i cm⁻¹, so in r²SCAN+rVV10 the crystal would distort, unless zero-point motion or heat holds it. The ions' response holds only at a minimum. Moving the atoms along the vibration at 31i cm⁻¹ would lower the space group to P-1. As calculated, the static permittivity would be 119 along b, and from 9.12 to 15.5 in the plane of a and c, with a mean of 47.9.", "The lowest optical vibration's kinetic energy is 97% S, and the highest one's 84% S and 15% In.", "The structure's symmetry forbids piezoelectricity."]}, "run_times": {"this_property": ["r²SCAN+rVV10 finite-difference Γ-point phonons with their ground state (10 atoms, 54 k-points): 77 s on 16 vCPUs (AMD EPYC).", "r²SCAN DFPT permittivity and Born charges with their ground state (10 atoms, 54 k-points, 225-point k-mesh for the density and further k-points of its own for the field's response): 2.2 min on 16 vCPUs (AMD EPYC).", "Together these used 55 vCPU-minutes."]}}